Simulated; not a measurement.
{"formula": "ZnSnSbAs", "space_group": "Cc", "property": "point defect", "of": {"defect": "C on As's site"}, "method": {"name": "DD-RSH-CAM supercell at one k-point, with the atoms held where r²SCAN+rVV10 left them after a search in PBEsol, and corrected for its size", "program": "VASP 6.6.1, with our DFT code for the band gap and the permittivities, and pydefect 0.10.1 for the correction", "known_error": "Four deep acceptors' levels were 0.4 to 1.2 eV deeper than measured."}, "notes": ["Those differ slightly, which adds to the error of any difference between the runs, and can by itself fail a check.", "Charges from +1 to −1 were calculated, in a supercell of 48 atoms whose images lie 11.3 Å apart. There, at one mean-value k-point, away from Γ, VASP relaxed eleven defect structures with PBEsol, and then, with r²SCAN+rVV10, the best at each charge that the defect held. A relaxation stops, often at its first step in the second functional, once it is predicted to gain under 4 meV more in the first or 8 meV in the second, and that gain is counted. One that runs out of steps may have up to 50 meV left. The size correction (after Kumagai and Oba) uses a static permittivity of 14.4 to 17.0 by axis, from our DFT code's perturbation theory with r²SCAN. That functional gives this crystal a direct gap of only 0.19 eV, so the permittivity is a rough one, from a coarse k-mesh that avoids the points of high symmetry.", "Only the nearest neighbours are listed, so longer bonds may be left out.", "A shallow level's depth isn't the hybrid's own, since the model takes its mass and permittivity from the study in r²SCAN.", "The remaining notes are on the crystal's structure and ground state.", "The ground state's two gaps alone don't show whether spin–orbit coupling has inverted the bands.", "With spin–orbit coupling a gap in r²SCAN+rVV10 is usually too narrow, unless the bands are inverted, so it needn't be nearer the real one than the gap without."], "caution": "Some of these results are doubtful; see the notes after them.", "values": {"host_band_gap_eV": 0.59, "stable_charges": [0, -1], "transition_levels": [{"charges": "0/-1", "above_valence_band_eV": 0.01, "below_conduction_band_eV": 0.57, "kind": "shallow acceptor"}]}, "structure": {"cell": {"a": 8.575, "b": 8.574, "c": 7.418, "beta": 125.18}, "sites": [["Zn", "4a", 0, 0.1393, 0], ["Sn", "4a", 0.025, 0.3851, 0.5], ["Sb", "4a", 0.1249, 0.1114, 0.7507], ["As", "4a", 0.1498, 0.3632, 0.2494]], "relaxed_in": "r²SCAN+rVV10", "starting_structure": "a calculated one from the Open Quantum Materials Database"}, "ground_state": {"method": "r²SCAN+rVV10", "program": "our DFT code", "energy_above_hull_meV_per_atom": 12, "magnetic_order": "none"}, "notes_on_the_results": {"notes": ["VASP then ran DD-RSH-CAM on two of the defect's structures and on the perfect cell, with the atoms held. Those are the states that were stable in r²SCAN or might become so, and the hybrid hasn't tested any other charge. The valence-band top is the perfect cell's highest level, moved by r²SCAN's step from its k-point to the true top, and the gap of 0.6 eV is DD-RSH-CAM's by our DFT code. These values leave out spin–orbit coupling, which narrows the ground state's gap by 0.11 eV. DD-RSH-CAM's share of exact exchange falls from 100% at short range to 6% at long range, which is the inverse of the crystal's electronic permittivity, and is half way between at 0.4 Å.", "As the Fermi level rises through the gap, the defect's charge goes from 0 to −1. (0/−1) is shallow: no deeper state of its hole was found, and a hydrogen-like model with a calculated band mass of 0.27 free-electron masses binds it by roughly 0.015 eV. No positive state was found to be stable in the gap.", "Counting from the valence-band top, the study from r²SCAN+rVV10's energies, in HSE06's gap of 0.5 eV, has (0/−1) shallow, about 0.015 eV from the valence-band top by a hydrogen-like model.", "At a charge of −1, it has 2 Zn at 2.04 Å and 2 Sn at 2.20 Å, where As had 2 Zn at 2.46 Å and 2 Sn at 2.63 Å.", "In DD-RSH-CAM some of the charge is in a band at a charge of 0, so that state is left out.", "These further numbers aren't settled. A state at a charge of 0 isn't counted, since some of the charge is in a band. If it is counted, then by DD-RSH-CAM's own states, at 0 and −1, (0/−1) lies 0.34 eV inside the valence band. The energy of so spread a hole depends on the cell. At its one k-point, the perfect crystal's highest filled level lies 0.58 eV below the valence-band top, and the hole gains up to 0.11 eV by exchange with itself.", "The remaining notes are on the crystal's structure and ground state.", "In r²SCAN+rVV10, a gap as narrow as this crystal's is often half the real one, or less."]}, "run_times": {"this_property": ["Our DFT code, r²SCAN DFPT permittivity and Born charges with their ground state (8 atoms, 180 k-points, 891-point k-mesh for the density and further k-points of its own for the field's response): 3.6 min on 16 vCPUs (AMD EPYC).", "Our DFT code, RPA@r²SCAN dielectric matrix at one q-point with its ground state (8 atoms, 4 k-points, 930 empty bands, 150 eV screening cutoff): 33 s on 16 vCPUs (AMD EPYC).", "Our DFT code, DD-RSH-CAM single point (8 atoms, 75 k-points): 2.1 min on 16 vCPUs (AMD EPYC).", "Our DFT code, DD-RSH-CAM's screened stand-in single point with band energies, 2 runs (8 atoms, 75 k-points): 2.6 min (bands at 3 k-points) and 3.6 min (bands at 5 k-points) on 16 vCPUs (AMD EPYC).", "Our DFT code, r²SCAN single point, 2 runs (8 atoms): 11 s (45 k-points) and 29 s (180 k-points) on 4 vCPUs (AMD EPYC).", "Our DFT code, r²SCAN single point with band energies (8 atoms, 5×5×5 k-mesh, bands at 194 k-points): 17 s on 16 vCPUs (AMD EPYC).", "Our DFT code, r²SCAN single point with band energies, 2 runs (8 atoms, 5×5×5 k-mesh): 19 s (bands at 5 k-points) and 26 s (bands at 20 k-points) on 4 vCPUs (AMD EPYC).", "Our DFT code, HSE06 single point with band energies, 2 runs (8 atoms, 75 k-points): 2.2 min (bands at 3 k-points) and 3.0 min (bands at 5 k-points) on 16 vCPUs (AMD EPYC).", "Our DFT code, r²SCAN single point with band energies (8 atoms, 75 k-points, bands at 4 k-points): 13 s on 4 vCPUs (AMD EPYC).", "Our DFT code, r²SCAN DFPT permittivity and Born charges with their ground state (8 atoms, 36 k-points): 1.9 min on 16 vCPUs (AMD EPYC).", "Our DFT code, r²SCAN DFPT Γ-point phonons with their ground state (8 atoms, 36 k-points): 28 s on 16 vCPUs (AMD EPYC).", "pydefect, finite-size charge corrections, 12 runs: 2 to 3 s each on 4 vCPUs (AMD EPYC), summing to 25 s.", "Its runs, timed or not, include those on the perfect crystal, and the semilocal search for the defect's structures."]}}